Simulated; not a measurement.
{"molecule": "Rh(acac)(chd)", "what": "The cross section and rate for the ionisation of (acetylacetonato)(1,3-cyclohexadiene)rhodium by electrons, with its polarisability, in the gas", "formula": "C11H15O2Rh", "ligands": {"acac": "acetylacetonato", "chd": "1,3-cyclohexadiene"}, "about": "Each species is calculated as one molecule in vacuum, in its lowest form found. Molecules are chosen to fill series, and some have never been made.", "series": ["The ions of M(acac)(chd), in the gas", "The ions of Rh(chd)X, in the gas", "The ions of Rh(acac)L (L neutral), in the gas"], "method": {"structure": "The lowest form found of the neutral, a singlet, from starts that the learned potential OrbMol-v2 proposed. It was relaxed in ωB97X-D3(BJ), in PySCF.", "cross_section": "The binary-encounter-Bethe (BEB) model of Kim and Rudd (Phys. Rev. A 50, 3954), a formula with no fitted constant, on the binding and kinetic energies of Hartree–Fock orbitals from PySCF 2.15.1. Those are in def2-TZVP. The level with the largest share (67%) of the orbital that ωB97X-D3(BJ)'s ion lacks is moved to ωB97M-V's vertical ionisation energy, as is any that lies above that, and the others keep Hartree–Fock's energies, which are often too deep. The rates depend strongly on those levels, so they're rougher than the peak. It's the total over all the ions that a collision gives, but leaves out excitation followed by autoionisation. Orbitals of like energies are listed together. Atoms beyond Ne have that basis uncontracted, and SBKJC core potentials, after Huo and Kim (Chem. Phys. Lett. 319, 576). Ionisation from those cores is left out.", "on_G₀W₀'s_levels": "The same sum, on ωB97X-D3(BJ)'s orbitals in that basis, with their binding energies from PySCF's G₀W₀ (density-fitted, by analytic continuation), and with no level moved. Each estimates a band of the photoelectron spectrum, without spin–orbit coupling, though beyond about 20 eV a real band often breaks up into satellites. Levels that DFT puts deeper than 40 eV only keep DFT's energies, and are marked so. A level's make-up is Löwdin's, in the free atoms' orbitals.", "dipole_and_polarisability": "ωB97M-V without its VV10 term, in PySCF, with all electrons in x2c-TZVPPall and diffuse functions. The polarisability is the electronic part alone, from the dipole in small static fields."}, "checks_against_measurements": ["On 1 measured peak cross section of a transition metal's compound, BEB on Hartree–Fock's levels is off by 0.30 Å² (2.0%), but that is too few to judge. BEB on G₀W₀'s levels is off by 9.7%.", "The rates, and the cross sections away from the peak, aren't checked.", "On 23 measured first photoelectron bands of transition metals' compounds (mostly closed shells), G₀W₀ is off by a mean of 0.25 eV (2.6%) and at most 0.7 eV, which passes the limit of 5% that was set beforehand. Their deeper levels aren't checked.", "On 16 measured polarisabilities (of hydrides, halides, three metallocenes and OsO4), ωB97M-V is off by a mean of 0.31 Å³ (3.6%), which passes the limit of 6% that was set beforehand, as do its trends. It had no case like this one, so this counts as unchecked."], "vertical_ionisation_energy_eV": {"ωB97M-V": 7.26, "PBE0-D3(BJ)": 7.13, "r²SCAN-D4": 7.09, "B2GP-PLYP-D3(BJ)": 7.48}, "Hartree–Fock_orbitals_[binding_eV,kinetic_eV,electrons]": [[8.6, 42.9, 2], [9.4, 42.8, 2], [9.5, 61.7, 2, "moved to the ionisation energy"], [9.7, 60.3, 2], [10.1, 69.9, 2], [10.7, 75.8, 2], [11.7, 54.9, 2], [11.8, 39.7, 2], [12.9, 43.0, 2], [13.2, 37.6, 2], [13.2, 45.2, 2], [13.6, 42.5, 2], [13.8, 34.4, 2], [14.0, 39.5, 2], [14.6, 33.3, 2], [15.0, 40.7, 2], [15.1, 30.9, 2], [15.4, 33.8, 4], [15.9, 30.3, 2], [16.0, 33.8, 2], [16.1, 46.5, 2], [16.4, 31.2, 2], [16.9, 25.0, 2], [17.7, 36.7, 2], [18.3, 42.0, 4], [19.1, 27.6, 2], [19.6, 52.5, 2], [21.6, 46.9, 2], [22.3, 37.3, 2], [22.9, 37.1, 2], [25.7, 37.6, 2], [27.4, 39.5, 6], [28.6, 44.5, 2], [31.0, 38.0, 2], [37.0, 70.2, 4], [63.6, 64.8, 6], [101.0, 43.2, 2], [306.0, 435.9, 22], [558.7, 794.4, 4]], "BEB_cross_section_Å²": {"8 eV": 0.127, "10 eV": 0.805, "12 eV": 2.16, "15 eV": 4.98, "20 eV": 11.6, "30 eV": 21.9, "50 eV": 31.1, "70 eV": 33.4, "100 eV": 33.0, "200 eV": 26.9, "500 eV": 16.1, "1000 eV": 9.83}, "its_peak": {"eV": 80, "Å²": 33.6}, "BEB_rate_coefficient_for_Maxwellian_electrons_m³_per_s": {"kT = 2 eV": {"value": 1.2e-15, "with_the_methods'_highest_and_lowest_ionisation_energies": [1.2e-15, 1.3e-15]}, "kT = 3 eV": {"value": 7.8e-15, "with_the_methods'_highest_and_lowest_ionisation_energies": [7.6e-15, 8e-15]}, "kT = 5 eV": {"value": 4.5e-14, "with_the_methods'_highest_and_lowest_ionisation_energies": [4.4e-14, 4.6e-14]}, "kT = 10 eV": {"value": 2.3e-13, "with_the_methods'_highest_and_lowest_ionisation_energies": [2.2e-13, 2.3e-13]}}, "on_G₀W₀'s_levels": {"G₀W₀_levels_[binding_eV,kinetic_eV,electrons,make-up]": [[7.5, 64.3, 2, "66% Rh 4d"], [8.0, 53.7, 2, "40% C 2p, 28% O 2p"], [8.0, 66.7, 2, "67% Rh 4d, 21% C 2p"], [8.0, 73.5, 2, "75% Rh 4d"], [8.8, 52.5, 2, "45% C 2p, 25% O 2p"], [8.9, 53.2, 2, "48% Rh 4d, 42% C 2p"], [10.5, 50.7, 4, "44% C 2p, 32% O 2p"], [11.4, 44.5, 2, "54% C 2p"], [12.1, 37.6, 4, "70% C 2p"], [12.2, 47.0, 2, "45% O 2p, 33% C 2p"], [12.8, 32.3, 2, "60% C 2p, 29% H 1s"], [12.8, 39.3, 2, "43% C 2p, 31% O 2p"], [13.4, 35.1, 2, "55% C 2p, 30% H 1s"], [13.6, 43.0, 2, "50% C 2p, 21% H 1s"], [13.9, 34.7, 2, "78% C 2p"], [14.0, 38.5, 2, "61% C 2p, 21% H 1s"], [14.1, 30.5, 2, "55% C 2p, 35% H 1s"], [14.3, 42.1, 2, "56% C 2p, 26% O 2p"], [14.5, 34.3, 2, "80% C 2p"], [14.8, 31.1, 4, "58% C 2p"], [15.5, 25.2, 2, "71% C 2p, 23% H 1s"], [15.8, 35.7, 2, "57% C 2p"], [16.1, 49.4, 2, "40% O 2p, 38% C 2p"], [16.5, 36.1, 2, "37% H 1s, 34% C 2p"], [17.2, 35.1, 2, "47% C 2p, 22% H 1s"], [17.2, 44.8, 2, "33% C 2p, 29% O 2p"], [19.0, 47.2, 2, "39% C 2p, 27% C 2s"], [19.6, 38.2, 2, "44% C 2p, 33% C 2s"], [20.1, 38.0, 2, "40% C 2p, 35% C 2s"], [22.3, 38.6, 2, "44% C 2s, 30% C 2p"], [23.6, 40.5, 6, "55% C 2s, 23% C 2p"], [24.3, 45.4, 2, "54% C 2s, 22% C 2p"], [26.3, 38.6, 2, "66% C 2s"], [31.0, 70.8, 4, "57% O 2s"], [55.6, 65.3, 4, "99% Rh 4p", "DFT's"], [56.5, 64.9, 2, "98% Rh 4p", "DFT's"], [89.3, 43.9, 2, "97% Rh 4s", "DFT's"], [280.0, 435.5, 22, "99% C 1s", "DFT's"], [522.6, 793.8, 4, "100% O 1s", "DFT's"]], "BEB_cross_section_Å²": {"8 eV": 0.0923, "10 eV": 1.56, "12 eV": 3.5, "15 eV": 7.69, "20 eV": 16.0, "30 eV": 27.9, "50 eV": 37.7, "70 eV": 39.8, "100 eV": 38.9, "200 eV": 31.1, "500 eV": 18.4, "1000 eV": 11.2}, "its_peak": {"eV": 74, "Å²": 39.8}, "BEB_rate_coefficient_for_Maxwellian_electrons_m³_per_s": {"kT = 2 eV": 2e-15, "kT = 3 eV": 1.2e-14, "kT = 5 eV": 6.4e-14, "kT = 10 eV": 2.9e-13}, "agreement": "Its first level, at 7.46 eV, is 2% above ωB97M-V's vertical ionisation energy without its spin–orbit shift. Its peak is 19% above that on Hartree–Fock's levels, and its rate at kT = 3 eV is 52% above theirs."}, "in_ωB97M-V": {"dipole_moment_D": 0.22, "mean_polarisability_Å³": 25.6}, "atoms_in_ωB97X-D3(BJ)_Å": "Rh 0.000 0.000 0.000; C 3.218 -2.683 -1.141; C 1.843 -2.237 -0.698; O 1.698 -0.978 -0.599; C 0.856 -3.208 -0.446; C -0.475 -2.942 -0.078; C -1.433 -4.097 0.107; O -0.984 -1.793 0.116; H 3.312 -3.775 -1.197; H 3.967 -2.285 -0.438; H 3.434 -2.247 -2.128; H 1.139 -4.253 -0.577; H -2.274 -3.980 -0.595; H -1.850 -4.057 1.125; H -0.957 -5.073 -0.055; C -1.764 1.998 -1.209; C -0.335 2.432 -1.593; C 0.684 1.902 -0.600; C 0.426 1.861 0.790; C -0.914 1.453 1.149; C -1.760 1.159 0.056; H -2.422 2.874 -1.064; H -2.216 1.405 -2.019; H -0.074 2.054 -2.593; H -0.252 3.532 -1.648; H 1.734 1.968 -0.904; H 1.212 1.939 1.546; H -1.170 1.215 2.185; H -2.689 0.624 0.282", "run_times": ["ωB97X-D3(BJ) relaxations of a neutral species, with its vibrations, and its single points in four functionals and with spin–orbit coupling, and its ions at that structure, its Hartree–Fock orbitals and its dipole in small fields, in PySCF (29 atoms): 2,796 s on 16 vCPUs (AMD EPYC).", "ωB97X-D3(BJ) single points of a neutral and its cation, with the neutral's Hartree–Fock orbitals and G0W0 levels, in PySCF (29 atoms): 460 s on 32 vCPUs (AMD EPYC)."]}